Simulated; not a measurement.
{"formula": "Y3Ni2Si2", "space_group": "Immm", "property": "plasma frequency and Fermi velocity", "method": {"name": "r²SCAN", "program": "The DFT code and BoltzTraP2 26.3.1", "known_error": "In our tests on 28 metals, its plasma frequencies missed the measured ones by 13% in the median and were mostly too high, most of all in the magnets Fe and FeSn, at 1.7 and 2.6 times the measured."}, "notes": ["BoltzTraP2 interpolated the bands from 1734 irreducible k-points. The sums over the Fermi surface are at 300 K, without spin–orbit coupling. The plasma frequency is Drude's, unscreened. All electrons are taken to have one mean free path λ, which isn't calculated. Correlations that make electrons heavier are left out."], "structure": {"cell": {"a": 4.054, "b": 4.139, "c": 16.788}, "sites": [["Y", "2a", 0, 0, 0], ["Y", "4j", 0.5, 0, 0.1802], ["Ni", "4i", 0, 0, 0.431], ["Si", "4j", 0.5, 0, 0.3635]], "relaxed_in": "r²SCAN", "starting_structure": "a calculated one from the Materials Project"}, "values": {"plasma_frequency_eV": 2.85, "rms_fermi_velocity_1e5_m_per_s": 3.31, "resistivity_times_mean_free_path_1e-16_ohm_m2": 21.1, "lowest_plasma_frequency_eV": 2.15, "highest_plasma_frequency_eV": 3.74, "resistivity_times_mean_free_path_along_best_axis_1e-16_ohm_m2": 13.0, "resistivity_times_mean_free_path_along_worst_axis_1e-16_ohm_m2": 42.4}, "ground_state": {"method": "r²SCAN", "program": "dft", "energy_above_hull_meV_per_atom": 32, "magnetic_order": "none"}, "notes_on_the_results": {"notes": ["The plasma frequency is 3.74 eV along a, 2.41 along b and 2.15 along c, with a root mean square of 2.85. On their own k-mesh, these sums have 0.57 states per eV and atom at the Fermi level.", "The resistivity times λ is 13.0 × 10⁻¹⁶ Ω m² along a, 24.1 along b and 42.4 along c, with a harmonic mean of 21.1."]}, "run_times": {"this_property": ["r²SCAN single point with band energies (7 atoms, 320 k-points, bands at 98 k-points): 17 s on 4 vCPUs (Intel Xeon).", "r²SCAN single point with band energies, 6 runs (7 atoms, 320 k-points): from 9 s (bands at 282 k-points) to 38 s (bands at 1,734 k-points) on 16 vCPUs (Intel Xeon), summing to 1.7 min.", "BoltzTraP2, band interpolation and Boltzmann transport, 4 runs (7 atoms, 9 bands): from 3 s (98 irreducible k-points) to 22 s (1,734 irreducible k-points) on 4 vCPUs, summing to 34 s.", "Together these used 30 vCPU-minutes."]}}